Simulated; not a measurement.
{"material": "MnNi₃ on BAs(001)", "family": "metallic compounds on III–V and II–VI semiconductors", "design": {"semiconductor": "BAs", "face": "(001)", "contact": "MnNi3"}, "method": "Our DFT code. The contact is strained by up to 7% to fit the semiconductor's face, in up to eight orientations. For each, the learned potential PET-MAD searches where the two crystals end and how their outer atoms lie. Cells are ranked by its interface energy plus its energy for straining 1 nm of the contact. The lowest four, of those within 0.4 J/m² of the lowest, are relaxed in r²SCAN with PAW at 480 eV. Each alternates semiconductor and contact, with no vacuum and two interfaces, which are searched separately. Unless the face is polar, its barrier is the mean of the two. The electrostatic potential in the semiconductor's middle places the bulk's HSE06 band edges against r²SCAN's Fermi level, and the result is the mean over the cells. A cell's k-mesh is shifted to leave out the zone's centre and its other high-symmetry points, so that r²SCAN's narrow gap holds the Fermi level back less. VASP supplied the edges' small steps from the k-mesh to the true extrema, and the valence edge's rise by spin–orbit coupling.", "check_against_measurements": {"summary": "This method failed its comparison with measurements on such contacts. Against 47 published barriers of cleanly laid contacts on III–V crystals, nearly all pure metals and two on an antimony-covered face, it was 0.30 eV off (root mean square), and 0.19 eV too low on average. The difference between two contacts on one crystal was 0.22 eV off, which is worse than the 0.17 eV of predicting none, though the difference between two semiconductors under one metal did beat that. These compounds, the ordered alloys and interface energies are unchecked. So these values are this method's, and aren't known to be a real contact's.", "properties": {}}, "no_result": "1 of its 1 cells gave no result, as their electrons didn't reach self-consistency, their distances or energies were impossible, or their runs were lost.", "run_times": ["structure search with the learned potential PET-MAD, 4 runs (150 to 212 atoms): 1,024 to 1,540 s each on 16 vCPUs (AMD EPYC)."]}